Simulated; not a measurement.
{"formula": "Sr10(PO4)6S", "space_group": "P-3", "property": "band gap under pressure", "method": {"name": "r²SCAN, from cells of slightly less and more volume with the shape and atoms relaxed, at 0 K", "program": "dft", "known_error": "In our tests of r²SCAN on nine mostly stiff crystals without moments, the gap's dE/d ln V was on average 1.0 eV from the measured one and its dE/dP 7 meV per GPa, though a soft crystal's error per GPa can be many times that."}, "notes": ["The remaining notes are on the crystal's structure and ground state.", "The gap in r²SCAN is typically 20 to 30% too narrow, by our tests."], "structure": {"cell": {"a": 9.825, "c": 7.216}, "sites": [["Sr", "2d", "1/3", "2/3", 0.0192], ["Sr", "2d", "1/3", "2/3", 0.5212], ["Sr", "6g", 0.0133, 0.2584, 0.7583], ["P", "6g", 0.0299, 0.3993, 0.2527], ["O", "6g", 0.0661, 0.312, 0.4056], ["O", "6g", 0.0999, 0.3813, 0.0694], ["O", "6g", 0.1135, 0.5778, 0.2936], ["O", "6g", 0.1495, 0.6697, 0.7613], ["S", "1a", 0, 0, 0]], "relaxed_in": "r²SCAN", "starting_structure": "a measured one from the Crystallography Open Database"}, "values": {"gap_slope_with_pressure_meV_per_GPa": 26.9, "gap_slope_with_log_volume_eV": -2.09, "least_direct_gap_slope_with_log_volume_eV": -2.09, "hydrostatic_bulk_modulus_GPa": 77.5}, "ground_state": {"method": "r²SCAN", "program": "dft", "energy_above_hull_meV_per_atom": 0, "band_gap_eV": 3.89, "magnetic_order": "none"}, "notes_on_the_results": {"notes": ["With 2% less and more volume (steps of 0.02 in ln V), and the shape and atoms relaxed, the pressure changes by +1.63 and −1.47 GPa, which is a bulk modulus of 77.5 GPa. Each 1% of volume changes a by 0.38% and c by 0.25%.", "The r²SCAN gap changes by +39 meV when squeezed and by −44 meV when stretched, so dE/d ln V is −2.09 eV and dE/dP is 26.9 meV per GPa.", "The gap stays direct, so the least direct gap has nearly the same slope."]}, "run_times": {"this_property": ["r²SCAN relaxation in a fixed cell, 5 runs (41 atoms, 80 k-points): from 23 s (3 steps) to 47 s (5 steps) on 16 vCPUs (AMD EPYC), summing to 2.7 min.", "r²SCAN single point with band energies, 3 runs (41 atoms, 18 k-points, bands at 26 k-points): 14 to 19 s each on 16 vCPUs (AMD EPYC), summing to 50 s.", "Together these used 57 vCPU-minutes."]}}